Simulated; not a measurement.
{"formula": "BaRuO3", "space_group": "P6_3/mmc", "property": "phonon-limited electrical resistivity", "method": {"name": "An attempt at harmonic phonons and their coupling to each spin's electrons by linear response in PBEsol, without spin–orbit coupling, and then at the Boltzmann equation with the spins held as they came out, whose result our own script scales to the converged plasma energies", "program": "dft"}, "notes": ["Magnons and disorder of the spins are left out. They add to the resistivity and mix the two spins' currents, the more so the nearer the ordering temperature is, which isn't calculated here.", "These numbers are for spins that are held in order, which can itself make directions differ. If the real crystal orders only below 300 K, or not at all, then at 300 K its current isn't polarised, and any disordered moments may scatter more than the phonons do.", "It's in PBEsol since the DFT code's linear response in r²SCAN doesn't take magnets.", "The remaining notes are on the crystal's structure and ground state.", "Without a U, r²SCAN can turn an insulating oxide or halide with moments into a metal.", "r²SCAN can give a metal moments that are too large, or that the real one lacks, and can choose the wrong order."], "caution": "Some of these results are doubtful; see the notes after them.", "structure": {"cell": {"a": 5.748, "c": 9.539}, "sites": [["Ba", "2a", 0, 0, 0], ["Ba", "2c", "1/3", "2/3", 0.25], ["Ru", "4f", "1/3", "2/3", 0.6152], ["O", "6g", 0.5, 0, 0], ["O", "6h", 0.821, 0.642, 0.25]], "relaxed_in": "r²SCAN", "starting_structure": "a calculated one from the Materials Project"}, "values": {"resistivity_300K_microohm_cm": null}, "ground_state": {"method": "r²SCAN", "program": "dft", "energy_above_hull_meV_per_atom": 0, "magnetic_order": "antiferromagnetic"}, "notes_on_the_results": {"notes": ["No value is given. PBEsol loses or turns 74% of its moments, so the response would be of another state than the ground state's. Either state may be the real one.", "Its Fermi surface has features that are too fine for the mesh. No larger mesh was tried, by our limits on a calculation's memory and time. Its Fermi surface has features that are too fine for the mesh. The run's numbers follow all the same. They may be far off.", "The DFT code relaxed the crystal again in PBEsol, starting from the ground state's magnetic order, where its volume is 3.5% smaller. The moments within its atoms' spheres are 74% below the ground state's. Linear response gave its harmonic phonons and their coupling to each spin's electrons, on a mesh that stands for a supercell 11 Å wide.", "With the spins held as they came out, the Boltzmann equation gives a perfect crystal 151 μΩ cm from phonons at 300 K, as the inverse of its mean conductivity. It is 156 in the plane of a and b, and 141 along c. The mean free path, weighted by the current, is 2.88 nm. That is so short that a real crystal's resistivity would begin to saturate.", "Carriers, in PBEsol: those of each spin have a plasma energy of 1.13 eV and 0.28 states per eV per atom, with λ = 0.32 and λ_tr = 0.32. λ_tr counts each collision by how much it turns the current.", "The two spins conduct alike along every direction, so the current isn't polarised.", "By Drude's formula, the resistivity is scaled from the plasma energies on the Fermi surface's mesh to the converged ones. On half as many points along each axis of that mesh, it differs by up to 3%. For a spin that carries much of the current, the density of states on the mesh for the Fermi surface is 21% below the converged one, so λ is probably about as much too low. The phonons' own mesh wasn't refined.", "The remaining notes are on the crystal's structure and ground state.", "The Ru ions lie on a symmetry axis and, by a rough count from the net moment, may have their d level partly filled, and no run started from a Jahn–Teller distortion that alternates from ion to ion. So r²SCAN could have missed a gap that needs such a distortion, or an order of the orbitals or charges.", "The ground state leaves out spin–orbit coupling, which is strong on Ru, and can change or remove the moments, and with them the order and any gap."], "on_the_method": {"known_error": "It leaves out magnons and disorder of the spins, and in our tests it gave 0.24 to 0.79 times the measured resistivities of seven magnets that are ordered at 300 K, and Fe's current a polarisation of 21%, against 77% measured in a film (arXiv:2412.20531). Those runs had passed the checks that this one failed."}}, "run_times": {"this_property": ["PBEsol single point (20 atoms, 48 k-points, spin-polarised): 10 s on 4 vCPUs (AMD EPYC).", "PBEsol single point (20 atoms, 486 k-points, spin-polarised): 22 s on 16 vCPUs (AMD EPYC).", "PBEsol relaxation (20 atoms, 196 k-points, spin-polarised, 6 steps): 23 s on 16 vCPUs (AMD EPYC).", "PBEsol DFPT electron–phonon coupling with its ground state and Boltzmann resistivity (20 atoms, 6×6×6 k-mesh, 2×2×2 q-mesh, 16×16×16 fine k- and q-mesh, spin-polarised): 2.1 h on 60 vCPUs (Intel Xeon).", "Together these used 126 vCPU-hours."]}}